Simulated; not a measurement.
{"conductor": "Ru (hcp)", "boundary": "(11-23)[1-100] symmetric tilt boundary", "disorientation_deg": 87, "guest": "Mo", "series": ["The resistance that guests add to the (11-23)[1-100] symmetric tilt boundary of Ru (hcp)", "The resistance that Mo adds to conductors' grain boundaries"], "method": "Landauer transmission at zero bias between two semi-infinite perfect crystals, from plane-wave PAW DFT in our DFT code, in r²SCAN, PBEsol and LAK (the meta-GGA of Lebeda, Aschebrock and Kümmel), all on one structure. The junction's potential comes from a slab of 101 atoms, with about 15 Å or more of each crystal, k-points that span 38 Å or more, a Gaussian smearing of 0.1 eV and no search for lower electronic states. Each crystal's potential comes from a bulk run of its own. The plane waves fade out smoothly around 450 eV in r²SCAN, 360 eV in PBEsol and 570 eV in LAK. The conductance per area, G, is averaged over the electrons' energies at 300 K, with the atoms at rest, and is summed over 526 inequivalent k-points in r²SCAN, which the program refined. With G₁ and G₂ the perfect crystals' ballistic conductances, the specific resistance is 1/G − (1/G₁ + 1/G₂)/2, a formula that takes the arriving electrons' directions to be randomised. 1 fΩ m² is 10⁻¹⁵ Ω m². Those sizes and methods are of the cell with 3.63 guests per nm². The clean boundary has the same cutoffs, in its own repeat.", "structure_found_by": "The clean boundary is flat, ordered and at 0 K. 1,621 trials on interatomic potentials, ranked by the learned potential PET-MAD, proposed its forms. r²SCAN relaxed the best in a periodic bicrystal, whose boundaries are about 13 Å apart, and this is the lowest that ended soundly, or the simplest that ties with it. It was then set between two perfect crystals at r²SCAN's lattice, which were held at the offset of that bicrystal's grains, and r²SCAN relaxed the 19 Å between them again, in a slab with about 7 Å or more of each. At 1.21 guests per nm², a learned potential proposed the guest's sites, r²SCAN relaxed 7 of them, and the lowest sound one was taken. Each denser cell starts from that site in a smaller repeat, with no new search, so it needn't be the lowest form at its coverage, and whether it would form wasn't calculated. Every cell was relaxed as a bicrystal with guests at one of its two boundaries, whose grains could part and slide, and then between perfect crystals as the clean one was. The guests are an ordered array, and not a random one. The dilute guest had no moment over 0.1 μB, so no cell has spin.", "tests": "On 15 ordered grain boundaries in 11 conductors, 25 Å of each crystal in the slab changed the resistance by at most 0.5%. Relaxing a region about 10 Å thicker around each of those boundaries changed its resistance by at most 2%. As a second code, SIESTA with TBtrans repeated 200 of our smaller ordered boundaries in PBEsol, on the same structures and by the same formula. Of those, 95 had a guest, and 183 were drawn at random. It gave no result on 2 more. Our DFT code's whole resistance differed from SIESTA's by a median 1.3%, and by at most 20%. In seven null tests, in which the guest was the host's own atom in a shaken supercell, the resistance came within 1.5% of the clean boundary's, and our margin for a real change is twice that. Without the refined run, what the guests add in the main method moved by a median 0.2% of the clean boundary's resistance, and by at most 3%, in 51 cells of 19 cases. A null test at copper's coherent twin was then 3.6% off, so without that run the margin is 7% at a boundary that reflects under a tenth.", "lab_check": "We found no usable measurement of what a known amount of an impurity adds to a boundary's resistance. On elemental metals' clean boundaries this method missed its lab check, as in earlier studies, since real polycrystals resisted up to several times as much.", "the_dilute_site": {"about": "In r²SCAN, PBEsol and RPBE, on r²SCAN's structures, scaled to each method's lattice, at a fixed length and at 0 K. A negative energy favours the boundary over the guest's lowest site in the bulk. In 20 tests, twice the area moved such an energy by about 0.04 eV on average (3 to 6% of the mean size), and by 0.2 eV at most. The lab check above isn't of these energies.", "sort": "in place of Ru", "distance_from_the_boundary's_plane_A": 0.0, "segregation_energy_eV": {"r²SCAN": -0.34, "PBEsol": -0.38, "RPBE": -0.3}}, "by_coverage": [{"guests_per_nm2": 1.21, "guests'_spacing_along_their_rows_and_between_those_A": [9.2, 9.0], "doubts": ["Some of these results are doubtful; see the notes after them."], "results": {"r²SCAN": {"specific_resistance_fOhm_m2": 0.645, "conductance_per_fOhm_m2": 0.8205, "perfect_crystal's_ballistic_conductance_per_fOhm_m2": 1.74, "percent_of_channels_reflected": 52.9, "program's_estimate_of_the_k_sum's_error_in_the_conductance_percent": 0.8}, "PBEsol": {"specific_resistance_fOhm_m2": 0.645, "conductance_per_fOhm_m2": 0.8173, "perfect_crystal's_ballistic_conductance_per_fOhm_m2": 1.73, "percent_of_channels_reflected": 52.7, "program's_estimate_of_the_k_sum's_error_in_the_conductance_percent": 0.8}, "LAK": {"specific_resistance_fOhm_m2": 0.651, "conductance_per_fOhm_m2": 0.8178, "perfect_crystal's_ballistic_conductance_per_fOhm_m2": 1.75, "percent_of_channels_reflected": 53.2, "program's_estimate_of_the_k_sum's_error_in_the_conductance_percent": 0.7}}, "clean_boundary's_specific_resistance_fOhm_m2": {"r²SCAN": 0.649, "PBEsol": 0.648, "LAK": 0.657}, "added_resistance_fOhm_m2": {"r²SCAN": -0.005, "PBEsol": -0.003, "LAK": -0.006}, "added_as_percent_of_the_clean": {"r²SCAN": -1, "PBEsol": 0, "LAK": -1}, "agreement": "The change is within our margin of 3% in every method.", "in_r²SCAN": {"guest's_neighbours_within_1.25_times_its_shortest_bonds_A": {"Ru": [2.65, 2.65, 2.71, 2.71, 2.77, 2.78, 2.81, 2.81, 2.84, 2.84, 2.93, 2.93]}, "widening_over_the_clean_boundary_A": 0.01, "grains'_slide_from_the_start_A": 0.02, "largest_change_in_a_distance_under_3.5_A_from_the_start_A": 0.01, "guest's_Bader_charge_e": 0.82}, "notes_on_the_results": {"doubts": ["In r²SCAN and PBEsol and LAK this cell or the clean one lacks the second, refined self-consistent run, so their difference is less sure.", "In the transmission's longer slab r²SCAN leaves a force of 0.12 eV/Å on a relaxed atom."]}}, {"guests_per_nm2": 3.63, "guests'_spacing_along_their_rows_and_between_those_A": [4.7, 5.9], "doubts": ["Some of these results are doubtful; see the notes after them."], "results": {"r²SCAN": {"specific_resistance_fOhm_m2": 0.662, "conductance_per_fOhm_m2": 0.8087, "perfect_crystal's_ballistic_conductance_per_fOhm_m2": 1.74, "percent_of_channels_reflected": 53.5, "program's_estimate_of_the_k_sum's_error_in_the_conductance_percent": 0.8}, "PBEsol": {"specific_resistance_fOhm_m2": 0.661, "conductance_per_fOhm_m2": 0.8079, "perfect_crystal's_ballistic_conductance_per_fOhm_m2": 1.73, "percent_of_channels_reflected": 53.4, "program's_estimate_of_the_k_sum's_error_in_the_conductance_percent": 0.7}, "LAK": {"specific_resistance_fOhm_m2": 0.67, "conductance_per_fOhm_m2": 0.8049, "perfect_crystal's_ballistic_conductance_per_fOhm_m2": 1.75, "percent_of_channels_reflected": 53.9, "program's_estimate_of_the_k_sum's_error_in_the_conductance_percent": 0.7}}, "clean_boundary's_specific_resistance_fOhm_m2": {"r²SCAN": 0.649, "PBEsol": 0.648, "LAK": 0.657}, "added_resistance_fOhm_m2": {"r²SCAN": 0.013, "PBEsol": 0.013, "LAK": 0.013}, "added_as_percent_of_the_clean": {"r²SCAN": 2, "PBEsol": 2, "LAK": 2}, "agreement": "The change is within our margin of 3% in every method.", "in_r²SCAN": {"guest's_neighbours_within_1.25_times_its_shortest_bonds_A": {"Ru": [2.64, 2.64, 2.67, 2.67, 2.78, 2.78, 2.84, 2.84, 2.85, 2.85, 2.95, 2.95]}, "widening_over_the_clean_boundary_A": 0.04, "grains'_slide_from_the_start_A": 0.09, "largest_change_in_a_distance_under_3.5_A_from_the_start_A": 0.06, "guest's_Bader_charge_e": 0.82}, "notes_on_the_results": {"doubts": ["In r²SCAN and PBEsol and LAK this cell or the clean one lacks the second, refined self-consistent run, so their difference is less sure.", "In the transmission's longer slab r²SCAN leaves a force of 0.12 eV/Å on a relaxed atom."]}}], "the_boundary": {"about": "In r²SCAN, for the clean boundary in the periodic bicrystal. A bond joins atoms within 3.24 Å. An atom is disturbed if its neighbours lie, as a root mean square, over a tenth of the shortest bond from their places in either grain.", "lattice_constants_A": [2.704, 2.704, 4.262], "energy_J_m2": 1.886, "excess_volume_A3_per_A2": 0.29, "repeat's_area_A2": 27.6, "the_boundary's_plane_is": "no mirror or glide plane", "disturbed_atoms_per_nm2": 32.7, "net_bonds_missing_per_nm2": 7.3, "shortest_distances_A": {"bicrystal": {"Ru–Ru": 2.43}, "bulk": {"Ru–Ru": 2.64}}}, "structure_at_3.63_guests_per_nm2": {"guest's_place_among_the_atoms_between_counted_from_0": 19, "repeat_in_the_plane_A": [[4.6836, 0.0, 0.0], [-2.3418, 5.8839, 0.0]], "lower_crystal": {"fills_the_heights_below_A": 3.328, "vectors_A": [[4.6836, 0.0, 0.0], [2.3418, 5.8839, 0.0], [2.3418, 0.9321, 0.9794]], "atoms_A": [["Ru", 2.167, 1.543, 5.042], ["Ru", 3.728, 0.0, 6.511]]}, "atoms_between_A": [["Ru", -0.954, 3.084, 3.578], ["Ru", -0.174, 0.613, 4.065], ["Ru", 1.386, 4.023, 4.555], ["Ru", 2.168, 1.55, 5.036], ["Ru", -0.954, 4.958, 5.527], ["Ru", -0.175, 2.483, 6.021], ["Ru", 3.725, 0.005, 6.51], ["Ru", 2.173, 3.409, 7.005], ["Ru", 1.388, 0.931, 7.489], ["Ru", -0.178, 4.339, 7.983], ["Ru", 3.726, 1.872, 8.475], ["Ru", 2.173, 5.276, 8.942], ["Ru", 1.383, 2.79, 9.425], ["Ru", 2.17, 0.327, 9.951], ["Ru", -0.964, 3.754, 10.471], ["Ru", -0.164, 1.279, 10.956], ["Ru", 1.39, 4.635, 11.353], ["Ru", 2.227, 2.157, 11.819], ["Ru", -1.096, 5.656, 12.448], ["Mo", 0.049, 3.108, 13.04], ["Ru", 1.195, 5.655, 13.632], ["Ru", 2.556, 2.156, 14.26], ["Ru", -1.291, 4.634, 14.727], ["Ru", 0.263, 1.279, 15.124], ["Ru", 1.063, 3.753, 15.609], ["Ru", 2.612, 0.326, 16.129], ["Ru", 3.399, 2.789, 16.655], ["Ru", -2.074, 5.276, 17.138], ["Ru", 1.056, 1.871, 17.604], ["Ru", 0.276, 4.339, 18.096], ["Ru", 3.394, 0.93, 18.591], ["Ru", 2.609, 3.408, 19.074], ["Ru", 1.057, 0.004, 19.57], ["Ru", 0.274, 2.483, 20.059], ["Ru", 1.052, 4.958, 20.553], ["Ru", 2.614, 1.549, 21.043], ["Ru", -1.287, 4.023, 21.525], ["Ru", 0.273, 0.612, 22.015], ["Ru", 1.053, 3.083, 22.501]], "upper_crystal": {"fills_the_heights_above_A": 22.751, "vectors_A": [[-4.6836, 0.0, 0.0], [-2.3418, -5.8839, 0.0], [-2.3418, -0.9321, 0.9794]], "atoms_A": [["Ru", 2.615, -1.545, 18.099], ["Ru", 1.054, -0.001, 19.568]]}}, "run_times": ["r²SCAN relaxation between two leads, in our DFT code (67 atoms): 12 s on one H200.", "r²SCAN relaxation of a bicrystal and its third vector, in our DFT code, 2 runs (156 atoms): 115 to 303 s each on 32 vCPUs (Intel Xeon).", "r²SCAN relaxation between two leads, in our DFT code, 2 runs (67 to 201 atoms): 88 to 812 s each on 32 vCPUs (AMD EPYC).", "r²SCAN transmission in our DFT code, 2 runs (101 to 303 atoms): 108 to 486 s each on one H100.", "PBEsol transmission in our DFT code, 2 runs (101 to 303 atoms): 82 to 480 s each on one H100.", "LAK transmission in our DFT code, 2 runs (101 to 303 atoms): 107 to 656 s each on one H100.", "r²SCAN transmission in our DFT code (101 atoms): 678 s on 32 vCPUs (AMD EPYC).", "PBEsol transmission in our DFT code (101 atoms): 894 s on 32 vCPUs (Intel Xeon).", "LAK transmission in our DFT code (101 atoms): 980 s on 32 vCPUs (AMD EPYC).", "r²SCAN relaxation of a bicrystal and its third vector, in our DFT code, 2 runs (52 atoms): 75 to 97 s each on 16 vCPUs (AMD EPYC, Intel Xeon 6975P-C)."]}